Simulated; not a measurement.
{"formula": "CuTa2S4", "space_group": "P3m1", "property": "Bader charges", "method": {"name": "r²SCAN+rVV10, with Bader's analysis of the density", "program": "our DFT code", "known_error": "In our tests on over 100 crystals, our DFT code's and VASP's mean charges of an element differed by 0.01 e in the median, and by about 0.3 e at most, in perchlorates, where our DFT code's match a calculation with all the electrons."}, "notes": ["Sites are numbered by element in the order of the structure's list, and are given only where an element's atoms differ by 0.05 e or more.", "A Bader charge is not an oxidation state: in a salt it's usually smaller, and in an alloy it also counts how the atoms share the space.", "Our own script averages the atoms' charges, and gives any maximum of the density on a bond between two like atoms of a non-metal or metalloid to those atoms.", "Electrons between the atoms, as in an electride, count as an atom's unless the density has a maximum there.", "The values leave out spin–orbit coupling."], "values": {"mean_charges_e": {"Cu": 0.53, "Ta": 1.72, "S": -1.0}, "charges_of_unlike_sites_e": {"Ta1": 1.68, "Ta2": 1.77, "S1": -0.93, "S2": -1.02, "S3": -1.11, "S4": -0.92}, "mean_basin_volumes_Å3": {"Cu": 12.7, "Ta": 13.0, "S": 21.1}}, "structure": {"cell": {"a": 3.348, "c": 12.685}, "sites": [["Cu", "1a", 0, 0, 0], ["Ta", "1a", 0, 0, 0.226], ["Ta", "1b", "1/3", "2/3", 0.7053], ["S", "1a", 0, 0, 0.5863], ["S", "1a", 0, 0, 0.8282], ["S", "1b", "1/3", "2/3", 0.0997], ["S", "1b", "1/3", "2/3", 0.3457]], "relaxed_in": "r²SCAN+rVV10", "starting_structure": "a calculated one, made by putting other elements into a structure from the Materials Project or the Crystallography Open Database and relaxing it with the learned potential PET-OMat"}, "ground_state": {"method": "r²SCAN+rVV10", "program": "our DFT code", "energy_above_hull_meV_per_atom": 30, "magnetic_order": "none"}, "run_times": {"this_property": ["Our DFT code, r²SCAN+rVV10 single point with Bader charges (7 atoms, 900 k-points): 26 s on 4 vCPUs (AMD EPYC)."]}}